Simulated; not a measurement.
{"formula": "Pd8Cu", "space_group": "I4/mmm", "property": "electric field gradients and quadrupole couplings", "method": {"name": "r²SCAN", "program": "our DFT code", "known_error": "In our tests on 74 crystals, none a known magnet or with a U, 83 quadrupole couplings lay typically 10% from the measured ones, but small ones can be far off, and in four salts with nearly degenerate d orbitals Fe's Mössbauer splittings were mostly 1.6 to 3 times too large."}, "notes": ["The gradients are for atoms at rest. Vzz is the tensor's principal value of largest size. A coupling is the size of eQVzz/h, for the isotope's tabulated quadrupole moment Q (Stone, IAEA, INDC(NDS)-0833, 2021). A site's number counts its element's sites in the structure's order.", "The gradients are those of the magnetic state, whose order, uneven filling of the orbitals or slight distortion can give a site a gradient or an asymmetry that the structure's symmetry forbids. Where it makes a site's atoms differ, the largest is given. An NQR line leaves out the hyperfine field of that order, which would split it."], "caution": "Some of these results are doubtful; see the notes after them.", "structure": {"cell": {"a": 8.233, "c": 3.872}, "sites": [["Pd", "8h", 0.3369, 0.3369, 0], ["Pd", "8i", 0.3298, 0, 0], ["Cu", "2a", 0, 0, 0]], "relaxed_in": "r²SCAN", "starting_structure": "a calculated one from the Alexandria database"}, "values": {"sites": {"Pd1": {"Vzz_1e21_V_per_m2": 2.71, "asymmetry": 0.35, "isotope": "105Pd", "quadrupole_coupling_size_MHz": 43.2, "highest_NQR_line_MHz": 12.7}, "Pd2": {"Vzz_1e21_V_per_m2": -2.12, "asymmetry": 0.17, "isotope": "105Pd", "quadrupole_coupling_size_MHz": 33.8, "highest_NQR_line_MHz": 10.1}, "Cu": {"Vzz_1e21_V_per_m2": -0.75, "asymmetry": 0.0, "Vzz_axis": "along c", "isotope": "63Cu", "quadrupole_coupling_size_MHz": 4.01, "highest_NQR_line_MHz": 2.0}}}, "ground_state": {"method": "r²SCAN", "program": "our DFT code", "energy_above_hull_meV_per_atom": 2, "magnetic_order": "ferromagnetic", "kind_of_order_is_decided_in_this_method": false}, "notes_on_the_results": {"notes": ["By Löwdin's projections, Cu's d orbitals hold 9.78 electrons, and dxy + dx²−y² − (dxz + dyz)/2 − dz² is −0.01, with z along the axis of Vzz. These counts move charge from anions to cations, so they compare only between sites with like neighbours, and to about 0.03 electron. A positive imbalance makes Vzz more positive, but uneven p orbitals, which aren't counted, often outweigh it.", "The gradient at Pd1 and Pd2 is what is left of large parts that cancel. In our repeats of gradients over 0.3 × 10²¹ V/m² that passed our other checks, our DFT code's and VASP's sizes differed by over a quarter at 3 of 36 sites of Pd and 12 of 55 of Pt.", "At Pd1 and Pd2, a coarser mesh of k-points may change the gradient by up to a quarter, or by 0.04 × 10²¹ V/m² where it is small.", "The remaining notes are on the crystal's structure and ground state.", "The magnetic order is undecided, since the lowest states are too close to rank with confidence. DFT often gives a metal weak moments that the real one lacks, so this one's may not be real."]}, "run_times": {"this_property": ["Our DFT code, r²SCAN single point with electric field gradients, 2 runs (9 atoms, spin-polarised): 66 s (1,536 k-points) and 74 s (3,000 k-points) on 16 vCPUs (AMD EPYC).", "Our DFT code, r²SCAN single point (9 atoms, 648 k-points, spin-polarised): 2.4 min on 4 vCPUs (AMD EPYC).", "Together these used 47 vCPU-minutes."]}}